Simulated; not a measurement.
{"formula": "BiVO4", "space_group": "I4_1/amd", "property": "formation and cohesive energy", "units": {"formation energy": "eV per atom", "cohesive energy": "eV per atom"}, "notes": ["The measured volume is a single paper's, mostly at room temperature, and other papers' can differ from it by 1 or 2%.", "These energies are for 0 K, without zero-point motion, and without spin–orbit coupling unless their method names it.", "The starting structure is a measured one from the Crystallography Open Database, with 12 atoms in the primitive cell.", "The ground states with a U are in PBE+U (U = 2.4 eV on V).", "A method without structure_from relaxed the crystal itself. Its time sums all of its runs on this crystal, with any search of magnetic orders. A method with structure_from starts from that ground state, whose runs its time leaves out, and so does one with relaxed_again_from, which then relaxes the crystal by its own method. Runs on elements and free atoms, which many crystals share, are mostly left out too. Machines differ, so like runs' times can differ severalfold. K-points are counted before symmetry."], "calculated": {"the local density approximation": [{"method": "LDA", "program": "our DFT code", "notes": ["Its PAW files were made for PBE, and in tests two programs' LDA formation energies typically differed by 0.01 eV per atom, and by 0.02 in oxides."], "values": {"formation energy": -2.232}, "vCPU_hours": 0.038, "longest_run": "Our DFT code, LDA relaxation (12 atoms, 4×4×4 k-mesh, 6 steps): 7 s on 4 vCPUs (AMD EPYC)"}], "GGAs": [{"method": "BLYP", "program": "our DFT code", "values": {"formation energy": -2.073}, "vCPU_hours": 0.054, "longest_run": "Our DFT code, BLYP single point (12 atoms, 6×6×6 k-mesh): 10 s on 4 vCPUs (Intel Xeon)"}, {"method": "PBE", "program": "our DFT code", "values": {"formation energy": -1.978}, "vCPU_hours": 0.071, "longest_run": "Our DFT code, PBE single point with band energies (12 atoms, 45 k-points, bands at 61 k-points): 17 s on 4 vCPUs (Intel Xeon)"}, {"method": "PBEsol", "program": "our DFT code", "values": {"formation energy": -2.017}, "vCPU_hours": 0.05, "longest_run": "Our DFT code, PBEsol single point (12 atoms, 4×4×4 k-mesh, spin-polarised): 9 s on 4 vCPUs (Intel Xeon)"}, {"method": "revPBE", "program": "our DFT code", "values": {"formation energy": -1.854}, "vCPU_hours": 0.063, "longest_run": "Our DFT code, revPBE single point with band energies (12 atoms, 45 k-points, bands at 61 k-points): 17 s on 4 vCPUs (Intel Xeon)"}, {"method": "RPBE", "program": "our DFT code", "values": {"formation energy": -1.855}, "vCPU_hours": 0.057, "longest_run": "Our DFT code, RPBE single point with band energies (12 atoms, 45 k-points, bands at 40 k-points): 10 s on 4 vCPUs (Intel Xeon)"}], "GGAs with dispersion forces": [{"method": "BEEF-vdW", "program": "VASP 6.6.1", "values": {"formation energy": -1.997}}, {"method": "optB86b-vdW", "program": "VASP 6.6.1", "values": {"formation energy": -2.107}}, {"method": "optB88-vdW", "program": "VASP 6.6.1", "values": {"formation energy": -2.179}}, {"method": "PBE+D3", "program": "our DFT code", "values": {"formation energy": -1.982}, "vCPU_hours": 0.047, "longest_run": "Our DFT code, PBE+D3 single point (12 atoms, 4×4×4 k-mesh, spin-polarised): 10 s on 4 vCPUs (Intel Xeon)"}, {"method": "rev-vdW-DF2", "program": "VASP 6.6.1", "values": {"formation energy": -2.096}}, {"method": "revPBE+D3", "program": "our DFT code", "values": {"formation energy": -1.866}, "vCPU_hours": 0.051, "longest_run": "Our DFT code, revPBE+D3 single point (12 atoms, 6×6×6 k-mesh): 9 s on 4 vCPUs (Intel Xeon)"}, {"method": "rVV10", "program": "VASP 6.6.1", "values": {"formation energy": -2.142}}, {"method": "vdW-DF-cx", "program": "VASP 6.6.1", "values": {"formation energy": -2.044}}, {"method": "vdW-DF2", "program": "VASP 6.6.1", "values": {"formation energy": -2.247}}, {"method": "vdW-DF3-opt2", "program": "VASP 6.6.1", "values": {"formation energy": -2.126}}], "meta-GGAs": [{"method": "LAK", "program": "VASP 6.6.1", "values": {"formation energy": -2.16}, "notes_on_the_results": {"notes": ["Its formation energy is from rhombohedral Bi (space group R-3m), bcc V (space group Im-3m, antiferromagnetic in LAK, unlike the real metal) and O₂ molecules."]}}, {"method": "MS2", "program": "VASP 6.6.1", "values": {"formation energy": -1.998}}, {"method": "revTPSS", "program": "VASP 6.6.1", "notes": ["In our tests this functional took one or more elements, which it isn't run on, to energies that seem too low by over 0.1 eV per atom. A compound could do the same."], "values": {"formation energy": -1.949}}, {"method": "r²SCAN", "program": "our DFT code", "values": {"formation energy": -2.115, "cohesive energy": 5.17}, "vCPU_hours": 0.054, "longest_run": "Our DFT code, r²SCAN single point with band energies (12 atoms, 4×4×4 k-mesh, bands at 32 k-points): 9 s on 4 vCPUs (Intel Xeon 6975P-C)"}, {"method": "r²SCAN", "program": "VASP 6.6.1", "values": {"formation energy": -2.124, "cohesive energy": 5.15}}, {"method": "r²SCAN+D3", "program": "our DFT code", "values": {"formation energy": -2.122}, "vCPU_hours": 0.052, "longest_run": "Our DFT code, r²SCAN+D3 relaxation (12 atoms, 4×4×4 k-mesh, 6 steps): 10 s on 4 vCPUs (AMD EPYC)"}, {"method": "r²SCAN+D4", "program": "our DFT code", "values": {"formation energy": -2.157}, "vCPU_hours": 0.079, "longest_run": "Our DFT code, r²SCAN+D4 single point with band energies (12 atoms, 4×4×4 k-mesh, bands at 32 k-points): 27 s on 4 vCPUs (Intel Xeon)"}, {"method": "r²SCAN+rVV10", "program": "our DFT code", "values": {"formation energy": -2.155, "cohesive energy": 5.3}, "vCPU_hours": 0.079, "longest_run": "Our DFT code, r²SCAN+rVV10 single point with band energies (12 atoms, 4×4×4 k-mesh, bands at 61 k-points): 19 s on 4 vCPUs (Intel Xeon)"}, {"method": "SCAN", "program": "VASP 6.6.1", "values": {"formation energy": -2.064}, "notes_on_the_results": {"notes": ["Its formation energy is from rhombohedral Bi (space group R-3m), bcc V (space group Im-3m, ferromagnetic in SCAN, unlike the real metal) and O₂ molecules."]}}, {"method": "r²SCAN+rVV10, corrected for spin–orbit coupling", "program": "our DFT code", "structure_from": "r²SCAN+rVV10", "spin_orbit_shift_from": {"formation energy": "r²SCAN+rVV10+SOC in our DFT code"}, "values": {"formation energy": -2.061}, "vCPU_hours": 0.14, "longest_run": "Our DFT code, r²SCAN+rVV10+SOC single point with band energies (12 atoms, 32 k-points, bands at 13 k-points): 16 s on 16 vCPUs (Intel Xeon)"}, {"method": "r²SCAN, corrected for spin–orbit coupling", "program": "our DFT code", "structure_from": "r²SCAN", "spin_orbit_shift_from": {"formation energy": "r²SCAN+SOC in our DFT code"}, "values": {"formation energy": -2.019}, "vCPU_hours": 0.07, "longest_run": "Our DFT code, r²SCAN+SOC single point with band energies (12 atoms, 32 k-points, with a search for the band edges over many further k-points): 35 s on 4 vCPUs (Intel Xeon Platinum 8488C)"}], "functionals with a Hubbard U": [{"method": "PBE+U", "program": "our DFT code", "is_fitted_to_such_measurements": true, "notes": ["The reference energies of O₂, F₂, Cl₂ and each metal with a U, and most values of U, were fitted to measured formation enthalpies, which may have included this crystal's."], "values": {"formation energy": -2.126}, "vCPU_hours": 0.063, "longest_run": "Our DFT code, PBE+U single point with band energies (12 atoms, 6×6×6 k-mesh, bands at 39 k-points): 13 s on 4 vCPUs (Intel Xeon)"}], "hybrid functionals": [{"method": "B3LYP", "program": "our DFT code", "values": {}, "vCPU_hours": 0.23, "longest_run": "Our DFT code, B3LYP relaxation (12 atoms, 3×3×3 k-mesh, 6 steps): 25 s on 16 vCPUs (AMD EPYC)"}, {"method": "HSE06", "program": "our DFT code", "values": {"formation energy": -1.969}, "vCPU_hours": 0.29, "longest_run": "Our DFT code, r²SCAN single point with band energies (12 atoms, 4×4×4 k-mesh, bands at 17 k-points): 19 s on 4 vCPUs (Intel Xeon)", "notes_on_the_results": {"notes": ["Its formation energy is from rhombohedral Bi (space group R-3m), bcc V (space group Im-3m, ferromagnetic in the lowest state that our search found in HSE06, unlike the real metal; the moments lower it by about 35 meV per atom) and O₂ molecules."]}}, {"method": "HSE06+D3", "program": "our DFT code", "values": {"formation energy": -1.943}, "vCPU_hours": 0.32, "longest_run": "Our DFT code, HSE06+D3 relaxation (12 atoms, 3×3×3 k-mesh, 5 steps): 34 s on 16 vCPUs (Intel Xeon)", "notes_on_the_results": {"notes": ["Its formation energy is from rhombohedral Bi (space group R-3m), bcc V (space group Im-3m, ferromagnetic in the lowest state that our search found in HSE06+D3, unlike the real metal; the moments lower it by about 35 meV per atom) and O₂ molecules."]}}, {"method": "HSEsol", "program": "our DFT code", "values": {"formation energy": -2.017}, "vCPU_hours": 0.93, "longest_run": "Our DFT code, HSEsol relaxation (12 atoms, 3×3×3 k-mesh, 6 steps): 2.5 min on 16 vCPUs (AMD EPYC)", "notes_on_the_results": {"notes": ["Its formation energy is from rhombohedral Bi (space group R-3m), bcc V (space group Im-3m, ferromagnetic in the lowest state that our search found in HSEsol, unlike the real metal) and O₂ molecules."]}}, {"method": "PBE0", "program": "our DFT code", "values": {}, "vCPU_hours": 0.38, "longest_run": "Our DFT code, PBE0 relaxation (12 atoms, 3×3×3 k-mesh, 6 steps): 49 s on 16 vCPUs (Intel Xeon)"}, {"method": "r²SCAN0", "program": "our DFT code", "values": {}, "vCPU_hours": 0.43, "longest_run": "Our DFT code, r²SCAN0 relaxation (12 atoms, 3×3×3 k-mesh, 5 steps): 48 s on 16 vCPUs (Intel Xeon)"}, {"method": "r²SCANh", "program": "our DFT code", "values": {}, "vCPU_hours": 0.21, "longest_run": "Our DFT code, r²SCANh relaxation (12 atoms, 3×3×3 k-mesh, 5 steps): 18 s on 16 vCPUs (AMD EPYC)"}, {"method": "HSE06, corrected for spin–orbit coupling", "program": "our DFT code", "structure_from": "HSE06", "spin_orbit_shift_from": {"formation energy": "r²SCAN+SOC in our DFT code"}, "values": {"formation energy": -1.873}, "vCPU_hours": 0.69, "longest_run": "Our DFT code, HSE06+SOC single point with band energies (12 atoms, 3×3×3 k-mesh, bands at 3 k-points): 2.5 min on 16 vCPUs (AMD EPYC)", "notes_on_the_results": {"notes": ["Its formation energy is from rhombohedral Bi (space group R-3m), bcc V (space group Im-3m, ferromagnetic in the lowest state that our search found in HSE06, unlike the real metal; the moments lower it by about 35 meV per atom) and O₂ molecules."]}}]}, "without_a_value": [{"methods": ["AM05 in VASP"], "why": "It ran, and gave no value of this that we count. Its report says: Elemental O couldn't be calculated in AM05, so there is no formation energy."}, {"methods": ["OFR2 in VASP"], "why": "Our set-up doesn't run it."}]}